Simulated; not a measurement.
{"material": "amorphous Y₀.₈La₀.₂O₁.₅ on GaN", "family": "amorphous insulators on GaN and silicon carbide", "design": {"channel": "GaN", "host": "Y", "guest": "La", "share": 0.2, "nitrogen": 0}, "what": "one periodic stack of amorphous Y₀.₈La₀.₂O₁.₅ and GaN(0001), with two interfaces", "formula": "Ga120La8Y32H18N120O69", "method": "Quenched from the melt with the learned potential PET-MAD, and partly relaxed in r²SCAN with the channel's inner planes held. The barriers use this stack's line-up, HSE06 edges for the channel, and dielectric-dependent PBE0 edges for the vibrating glass. The channel is two mirrored halves, whose backs are capped with hydrogen and face each other across a gap.", "check_against_measurements": {"summary": "Barriers for holes were compared with 18 photoemission values from three groups, mostly of simple oxides on GaN. A change of insulator within one group's values was 0.63 eV off, against 1.03 eV for predicting no change, but among the metal oxides alone it was hardly better than predicting no change. Barriers for electrons failed the same check (1.6 eV off, no better than no change), and oxynitrides, the interface's own dipole and the other properties are unchecked.", "properties": {"barrier for holes": {"bar": "missed, with an error in a change of 0.63 eV, where 0.5 was allowed and predicting no change gives 1.03", "least_change_taken_as_resolved": "0.65 eV"}}, "failed": {"barrier for electrons": "an error in a change of 1.63 eV, against a bar of 0.50 and 1.60 for predicting no change"}}, "known_limit": "Against 12 measured cases on GaN and SiC, ten of this method's conduction edges were within about 0.8 eV, as often high as low. MgO's was about 3 eV too low, and that of an oxide of Al and Ti 1.5 eV too high. So a change in the barrier for electrons between insulators was no better than predicting none.", "caveats": ["By our own rule, a cell is partly crystallised if its cations' strongest Bragg peak is over half a perfect crystal's. Glassy ones have 0.15 to 0.4 of it, and some lie between.", "The hybrid's gaps of these glasses can miss those of real films by about 2 eV either way. Silica's is 9.9 eV against a measured 8.9 (Afanas'ev and Stesmans, 2000), and MgO's barriers on GaN are 2.3 eV for holes and 0.1 for electrons, against a measured 1.2 and 2.8 (Supardan and colleagues, 2019)."], "quench_ps": 13.8, "partly_crystallised": false, "strongest_bragg_peak_of_the_cations": 0.199, "barriers_ev": {"electrons": 1.359, "holes": 0.909}, "r2scan_gap_at_one_k_point_ev": 2.371, "largest_force_left_ev_angstrom": 0.107, "structure_from_learned_potential": {"lattice_angstrom": [[9.567, 5.524, 0.0], [-9.567, 5.524, 0.0], [0.0, 0.0, 47.29]], "sites_fractional": [["Ga", 0.0067, 0.5076, 0.5954], ["Ga", 0.1734, 0.8384, 0.5944], ["Ga", 0.9953, 0.9981, 0.5957], ["Ga", 0.1663, 0.335, 0.5962], ["Ga", 0.3368, 0.6716, 0.5936], ["Ga", 0.3334, 0.1693, 0.5926], ["Ga", 0.5004, 0.4973, 0.5954], ["Ga", 0.6679, 0.8346, 0.5939], ["Ga", 0.5033, 0.0037, 0.5836], ["Ga", 0.6661, 0.3326, 0.5912], ["Ga", 0.8295, 0.6657, 0.5969], ["Ga", 0.8343, 0.166, 0.5919], ["N", 0.1697, 0.6707, 0.58], ["N", 0.3355, 0.0039, 0.5787], ["N", 0.163, 0.1666, 0.581], ["N", 0.3345, 0.5011, 0.5814], ["N", 0.5029, 0.8355, 0.5788], ["N", 0.4997, 0.3342, 0.579], ["N", 0.6655, 0.6661, 0.5808], ["N", 0.8331, 0.9986, 0.5794], ["N", 0.6702, 0.1687, 0.5772], ["N", 0.8366, 0.5031, 0.5812], ["N", 0.0008, 0.833, 0.5821], ["N", 0.0023, 0.3379, 0.5809], ["Ga", 0.1666, 0.6668, 0.5388], ["Ga", 0.3309, 0.0002, 0.5371], ["Ga", 0.1649, 0.1667, 0.5393], ["Ga", 0.3335, 0.4992, 0.5395], ["Ga", 0.5005, 0.831, 0.5372], ["Ga", 0.4997, 0.334, 0.5382], ["Ga", 0.6668, 0.6658, 0.5393], ["Ga", 0.8337, 0.9993, 0.5385], ["Ga", 0.6694, 0.169, 0.5364], ["Ga", 0.8352, 0.502, 0.5393], ["Ga", 0.9993, 0.8331, 0.5398], ["Ga", 0.0015, 0.3351, 0.5391], ["N", 0.0, 0.5, 0.5249], ["N", 0.1667, 0.8333, 0.5249], ["N", 0.0, 0.0, 0.5249], ["N", 0.1667, 0.3333, 0.5249], ["N", 0.3333, 0.6667, 0.5249], ["N", 0.3333, 0.1667, 0.5249], ["N", 0.5, 0.5, 0.5249], ["N", 0.6667, 0.8333, 0.5249], ["N", 0.5, 0.0, 0.5249], ["N", 0.6667, 0.3333, 0.5249], ["N", 0.8333, 0.6667, 0.5249], ["N", 0.8333, 0.1667, 0.5249], ["Ga", 0.0, 0.5, 0.4835], ["Ga", 0.1667, 0.8333, 0.4835], ["Ga", 0.0, 0.0, 0.4835], ["Ga", 0.1667, 0.3333, 0.4835], ["Ga", 0.3333, 0.6667, 0.4835], ["Ga", 0.3333, 0.1667, 0.4835], ["Ga", 0.5, 0.5, 0.4835], ["Ga", 0.6667, 0.8333, 0.4835], ["Ga", 0.5, 0.0, 0.4835], ["Ga", 0.6667, 0.3333, 0.4835], ["Ga", 0.8333, 0.6667, 0.4835], ["Ga", 0.8333, 0.1667, 0.4835], ["N", 0.1667, 0.6667, 0.4699], ["N", 0.3333, 1.0, 0.4699], ["N", 0.1667, 0.1667, 0.4699], ["N", 0.3333, 0.5, 0.4699], ["N", 0.5, 0.8333, 0.4699], ["N", 0.5, 0.3333, 0.4699], ["N", 0.6667, 0.6667, 0.4699], ["N", 0.8333, 1.0, 0.4699], ["N", 0.6667, 0.1667, 0.4699], ["N", 0.8333, 0.5, 0.4699], ["N", 0.0, 0.8333, 0.4699], ["N", 1.0, 0.3333, 0.4699], ["Ga", 0.1667, 0.6667, 0.4285], ["Ga", 0.3333, 1.0, 0.4285], ["Ga", 0.1667, 0.1667, 0.4285], ["Ga", 0.3333, 0.5, 0.4285], ["Ga", 0.5, 0.8333, 0.4285], ["Ga", 0.5, 0.3333, 0.4285], ["Ga", 0.6667, 0.6667, 0.4285], ["Ga", 0.8333, 1.0, 0.4285], ["Ga", 0.6667, 0.1667, 0.4285], ["Ga", 0.8333, 0.5, 0.4285], ["Ga", 0.0, 0.8333, 0.4285], ["Ga", 1.0, 0.3333, 0.4285], ["N", 0.0, 0.5, 0.415], ["N", 0.1667, 0.8333, 0.415], ["N", 0.0, 0.0, 0.415], ["N", 0.1667, 0.3333, 0.415], ["N", 0.3333, 0.6667, 0.415], ["N", 0.3333, 0.1667, 0.415], ["N", 0.5, 0.5, 0.415], ["N", 0.6667, 0.8333, 0.415], ["N", 0.5, 0.0, 0.415], ["N", 0.6667, 0.3333, 0.415], ["N", 0.8333, 0.6667, 0.415], ["N", 0.8333, 0.1667, 0.415], ["Ga", 0.0, 0.5, 0.3736], ["Ga", 0.1667, 0.8333, 0.3736], ["Ga", 0.0, 0.0, 0.3736], ["Ga", 0.1667, 0.3333, 0.3736], ["Ga", 0.3333, 0.6667, 0.3736], ["Ga", 0.3333, 0.1667, 0.3736], ["Ga", 0.5, 0.5, 0.3736], ["Ga", 0.6667, 0.8333, 0.3736], ["Ga", 0.5, 0.0, 0.3736], ["Ga", 0.6667, 0.3333, 0.3736], ["Ga", 0.8333, 0.6667, 0.3736], ["Ga", 0.8333, 0.1667, 0.3736], ["N", 0.1667, 0.6667, 0.3601], ["N", 0.3333, 1.0, 0.3601], ["N", 0.1667, 0.1667, 0.3601], ["N", 0.3333, 0.5, 0.3601], ["N", 0.5, 0.8333, 0.3601], ["N", 0.5, 0.3333, 0.3601], ["N", 0.6667, 0.6667, 0.3601], ["N", 0.8333, 1.0, 0.3601], ["N", 0.6667, 0.1667, 0.3601], ["N", 0.8333, 0.5, 0.3601], ["N", 0.0, 0.8333, 0.3601], ["N", 1.0, 0.3333, 0.3601], ["H", 0.3333, 1.0, 0.3385], ["H", 0.1667, 0.1667, 0.3385], ["H", 0.3333, 0.5, 0.3385], ["H", 0.5, 0.8333, 0.3385], ["H", 0.6667, 0.6667, 0.3385], ["H", 0.6667, 0.1667, 0.3385], ["H", 0.8333, 0.5, 0.3385], ["H", 0.0, 0.8333, 0.3385], ["H", 1.0, 0.3333, 0.3385], ["Ga", 0.0121, 0.4973, 0.001], ["Ga", 0.1701, 0.8292, 0.9972], ["Ga", 0.0066, 0.996, 0.0021], ["Ga", 0.1628, 0.3228, 0.9986], ["Ga", 0.3409, 0.6664, 0.9973], ["Ga", 0.3378, 0.167, 0.9997], ["Ga", 0.4982, 0.5001, 0.0002], ["Ga", 0.6774, 0.8405, 0.9977], ["Ga", 0.5045, 0.0018, 0.996], ["Ga", 0.6735, 0.3351, 0.9992], ["Ga", 0.8353, 0.6666, 0.009], ["Ga", 0.8358, 0.1712, 0.0013], ["N", 0.1758, 0.6687, 0.0128], ["N", 0.3355, 0.9972, 0.0118], ["N", 0.1719, 0.1643, 0.0143], ["N", 0.3302, 0.4958, 0.0127], ["N", 0.5068, 0.8353, 0.0113], ["N", 0.5061, 0.3363, 0.0129], ["N", 0.6676, 0.668, 0.0136], ["N", 0.8403, 0.003, 0.0136], ["N", 0.6654, 0.1668, 0.0134], ["N", 0.8414, 0.5006, 0.0133], ["N", 0.0063, 0.8289, 0.0149], ["N", 0.0038, 0.3315, 0.0151], ["Ga", 0.1689, 0.668, 0.0542], ["Ga", 0.3341, 0.9994, 0.0536], ["Ga", 0.1681, 0.1676, 0.0551], ["Ga", 0.3317, 0.4995, 0.0542], ["Ga", 0.5005, 0.834, 0.0534], ["Ga", 0.5006, 0.3334, 0.0544], ["Ga", 0.6642, 0.6672, 0.0557], ["Ga", 0.8337, 0.0003, 0.0548], ["Ga", 0.6654, 0.1656, 0.0545], ["Ga", 0.8342, 0.4973, 0.0557], ["Ga", 0.0036, 0.8351, 0.0562], ["Ga", 0.0009, 0.3327, 0.0555], ["N", 0.0, 0.5, 0.0685], ["N", 0.1667, 0.8333, 0.0685], ["N", 0.0, 0.0, 0.0685], ["N", 0.1667, 0.3333, 0.0685], ["N", 0.3333, 0.6667, 0.0685], ["N", 0.3333, 0.1667, 0.0685], ["N", 0.5, 0.5, 0.0685], ["N", 0.6667, 0.8333, 0.0685], ["N", 0.5, 0.0, 0.0685], ["N", 0.6667, 0.3333, 0.0685], ["N", 0.8333, 0.6667, 0.0685], ["N", 0.8333, 0.1667, 0.0685], ["Ga", 0.0, 0.5, 0.1098], ["Ga", 0.1667, 0.8333, 0.1098], ["Ga", 0.0, 0.0, 0.1098], ["Ga", 0.1667, 0.3333, 0.1098], ["Ga", 0.3333, 0.6667, 0.1098], ["Ga", 0.3333, 0.1667, 0.1098], ["Ga", 0.5, 0.5, 0.1098], ["Ga", 0.6667, 0.8333, 0.1098], ["Ga", 0.5, 0.0, 0.1098], ["Ga", 0.6667, 0.3333, 0.1098], ["Ga", 0.8333, 0.6667, 0.1098], ["Ga", 0.8333, 0.1667, 0.1098], ["N", 0.1667, 0.6667, 0.1234], ["N", 0.3333, 1.0, 0.1234], ["N", 0.1667, 0.1667, 0.1234], ["N", 0.3333, 0.5, 0.1234], ["N", 0.5, 0.8333, 0.1234], ["N", 0.5, 0.3333, 0.1234], ["N", 0.6667, 0.6667, 0.1234], ["N", 0.8333, 1.0, 0.1234], ["N", 0.6667, 0.1667, 0.1234], ["N", 0.8333, 0.5, 0.1234], ["N", 0.0, 0.8333, 0.1234], ["N", 1.0, 0.3333, 0.1234], ["Ga", 0.1667, 0.6667, 0.1648], ["Ga", 0.3333, 1.0, 0.1648], ["Ga", 0.1667, 0.1667, 0.1648], ["Ga", 0.3333, 0.5, 0.1648], ["Ga", 0.5, 0.8333, 0.1648], ["Ga", 0.5, 0.3333, 0.1648], ["Ga", 0.6667, 0.6667, 0.1648], ["Ga", 0.8333, 1.0, 0.1648], ["Ga", 0.6667, 0.1667, 0.1648], ["Ga", 0.8333, 0.5, 0.1648], ["Ga", 0.0, 0.8333, 0.1648], ["Ga", 1.0, 0.3333, 0.1648], ["N", 0.0, 0.5, 0.1783], ["N", 0.1667, 0.8333, 0.1783], ["N", 0.0, 0.0, 0.1783], ["N", 0.1667, 0.3333, 0.1783], ["N", 0.3333, 0.6667, 0.1783], ["N", 0.3333, 0.1667, 0.1783], ["N", 0.5, 0.5, 0.1783], ["N", 0.6667, 0.8333, 0.1783], ["N", 0.5, 0.0, 0.1783], ["N", 0.6667, 0.3333, 0.1783], ["N", 0.8333, 0.6667, 0.1783], ["N", 0.8333, 0.1667, 0.1783], ["Ga", 0.0, 0.5, 0.2197], ["Ga", 0.1667, 0.8333, 0.2197], ["Ga", 0.0, 0.0, 0.2197], ["Ga", 0.1667, 0.3333, 0.2197], ["Ga", 0.3333, 0.6667, 0.2197], ["Ga", 0.3333, 0.1667, 0.2197], ["Ga", 0.5, 0.5, 0.2197], ["Ga", 0.6667, 0.8333, 0.2197], ["Ga", 0.5, 0.0, 0.2197], ["Ga", 0.6667, 0.3333, 0.2197], ["Ga", 0.8333, 0.6667, 0.2197], ["Ga", 0.8333, 0.1667, 0.2197], ["N", 0.1667, 0.6667, 0.2332], ["N", 0.3333, 1.0, 0.2332], ["N", 0.1667, 0.1667, 0.2332], ["N", 0.3333, 0.5, 0.2332], ["N", 0.5, 0.8333, 0.2332], ["N", 0.5, 0.3333, 0.2332], ["N", 0.6667, 0.6667, 0.2332], ["N", 0.8333, 1.0, 0.2332], ["N", 0.6667, 0.1667, 0.2332], ["N", 0.8333, 0.5, 0.2332], ["N", 0.0, 0.8333, 0.2332], ["N", 1.0, 0.3333, 0.2332], ["H", 0.3333, 1.0, 0.2548], ["H", 0.1667, 0.1667, 0.2548], ["H", 0.3333, 0.5, 0.2548], ["H", 0.5, 0.8333, 0.2548], ["H", 0.6667, 0.6667, 0.2548], ["H", 0.6667, 0.1667, 0.2548], ["H", 0.8333, 0.5, 0.2548], ["H", 0.0, 0.8333, 0.2548], ["H", 1.0, 0.3333, 0.2548], ["Y", 0.3167, 0.1069, 0.7158], ["O", 0.5365, 0.9728, 0.8709], ["O", 0.1124, 0.9734, 0.689], ["Y", 0.9548, 0.8798, 0.7239], ["O", 0.9342, 0.9536, 0.8557], ["O", 0.439, 0.0856, 0.6816], ["O", 0.1446, 0.4463, 0.7057], ["O", 0.347, 0.1791, 0.9608], ["O", 0.344, 0.3711, 0.7641], ["O", 0.0732, 0.3448, 0.7687], ["Y", 0.6917, 0.1809, 0.9308], ["Y", 0.3956, 0.8839, 0.6598], ["O", 0.5897, 0.9434, 0.6859], ["O", 0.0222, 0.5206, 0.6358], ["Y", 0.7577, 0.0124, 0.8678], ["O", 0.9223, 0.2227, 0.8572], ["La", 0.1467, 0.6387, 0.7293], ["Y", 0.8371, 0.3371, 0.6529], ["O", 0.6537, 0.2959, 0.6288], ["O", 0.3266, 0.279, 0.6906], ["O", 0.354, 0.7028, 0.6317], ["O", 0.6571, 0.8349, 0.6327], ["Y", 0.7401, 0.4779, 0.7251], ["O", 0.0711, 0.0868, 0.9095], ["Y", 0.1658, 0.1531, 0.6565], ["Y", 0.5093, 0.3032, 0.658], ["O", 0.2812, 0.8653, 0.8393], ["O", 0.1802, 0.2903, 0.8192], ["O", 0.0118, 0.8115, 0.8113], ["Y", 0.0831, 0.868, 0.857], ["O", 0.9779, 0.9991, 0.635], ["O", 0.7589, 0.0423, 0.9118], ["Y", 0.9666, 0.2695, 0.7271], ["O", 0.8401, 0.391, 0.9036], ["O", 0.7822, 0.8349, 0.6926], ["Y", 0.9388, 0.5613, 0.8077], ["O", 0.5296, 0.2449, 0.7332], ["O", 0.8039, 0.3292, 0.8057], ["Y", 0.3888, 0.3041, 0.8199], ["O", 0.9186, 0.0654, 0.7964], ["La", 0.9422, 0.5864, 0.9357], ["O", 0.0013, 0.0946, 0.7327], ["Y", 0.6319, 0.2374, 0.7741], ["O", 0.539, 0.2272, 0.9049], ["Y", 0.5775, 0.5658, 0.7721], ["Y", 0.1064, 0.1862, 0.8678], ["Y", 0.8277, 0.8633, 0.8113], ["O", 0.2402, 0.9364, 0.8975], ["O", 0.163, 0.3863, 0.8914], ["Y", 0.1831, 0.017, 0.9358], ["O", 0.4955, 0.5115, 0.9612], ["O", 0.242, 0.1055, 0.8494], ["La", 0.3494, 0.8303, 0.9254], ["O", 0.9103, 0.5876, 0.8552], ["O", 0.7399, 0.7875, 0.7662], ["Y", 0.2275, 0.5349, 0.6602], ["O", 0.2101, 0.8637, 0.6325], ["O", 0.647, 0.8392, 0.8372], ["O", 0.8458, 0.1991, 0.6869], ["O", 0.5897, 0.5576, 0.725], ["O", 0.6018, 0.0297, 0.7477], ["Y", 0.5764, 0.6852, 0.9319], ["La", 0.2485, 0.9017, 0.7926], ["Y", 0.1886, 0.4685, 0.9347], ["O", 0.0947, 0.499, 0.8264], ["Y", 0.956, 0.2668, 0.8114], ["O", 0.3799, 0.6401, 0.7495], ["O", 0.1666, 0.969, 0.7501], ["O", 0.3292, 0.1675, 0.6312], ["O", 0.8132, 0.1567, 0.6299], ["O", 0.1297, 0.2866, 0.9606], ["La", 0.4294, 0.7505, 0.8527], ["O", 0.3546, 0.6626, 0.9578], ["La", 0.5975, 0.8279, 0.7294], ["O", 0.8294, 0.1821, 0.9632], ["La", 0.1328, 0.1543, 0.7737], ["O", 0.0316, 0.4944, 0.9624], ["O", 0.1649, 0.3377, 0.6359], ["Y", 0.7965, 0.0055, 0.6615], ["O", 0.6957, 0.3626, 0.9601], ["Y", 0.7019, 0.4408, 0.8773], ["O", 0.4533, 0.5408, 0.8116], ["O", 0.4149, 0.1505, 0.7941], ["La", 0.0242, 0.7577, 0.6618], ["Y", 0.2571, 0.5087, 0.7899], ["O", 0.2243, 0.7307, 0.6843], ["O", 0.7123, 0.8497, 0.9596], ["Y", 0.3624, 0.4609, 0.7187], ["Y", 0.023, 0.454, 0.8728], ["O", 0.4453, 0.7075, 0.9001], ["O", 0.1417, 0.6634, 0.7781], ["O", 0.5103, 0.4808, 0.6343], ["O", 0.5071, 0.0105, 0.9567], ["Y", 0.6352, 0.1489, 0.7078], ["O", 0.0112, 0.9639, 0.9644], ["O", 0.1243, 0.6111, 0.9096], ["O", 0.431, 0.6124, 0.6837], ["O", 0.8114, 0.3282, 0.7381], ["Y", 0.52, 0.3531, 0.9388], ["Y", 0.4215, 0.0871, 0.8674], ["O", 0.8184, 0.6644, 0.6361], ["O", 0.6554, 0.5496, 0.911], ["O", 0.54, 0.3106, 0.8491], ["O", 0.7185, 0.4848, 0.775], ["Y", 0.6257, 0.6677, 0.6603], ["Y", 0.9173, 0.0687, 0.9423], ["O", 0.7054, 0.3722, 0.6838], ["O", 0.9519, 0.6696, 0.7153], ["O", 0.1583, 0.8154, 0.9577]]}, "structure_after_r2scan": {"lattice_angstrom": [[9.567, 5.524, 0.0], [-9.567, 5.524, 0.0], [0.0, 0.0, 47.29]], "sites_fractional": [["Ga", 0.0018, 0.5056, 0.5954], ["Ga", 0.1681, 0.8363, 0.5946], ["Ga", 0.9913, 0.9971, 0.5957], ["Ga", 0.163, 0.3352, 0.596], ["Ga", 0.3326, 0.671, 0.5939], ["Ga", 0.3286, 0.168, 0.5929], ["Ga", 0.4968, 0.497, 0.5954], ["Ga", 0.6642, 0.8336, 0.594], ["Ga", 0.5007, 0.0033, 0.5841], ["Ga", 0.661, 0.3307, 0.5916], ["Ga", 0.8251, 0.6645, 0.5968], ["Ga", 0.8314, 0.1658, 0.5922], ["N", 0.1654, 0.6693, 0.58], ["N", 0.332, 0.0027, 0.579], ["N", 0.1592, 0.1661, 0.5809], ["N", 0.3315, 0.5013, 0.5814], ["N", 0.4993, 0.8345, 0.579], ["N", 0.4955, 0.3331, 0.5792], ["N", 0.6621, 0.6655, 0.5807], ["N", 0.8294, 0.9982, 0.5795], ["N", 0.6676, 0.1685, 0.5774], ["N", 0.8319, 0.5013, 0.5813], ["N", 0.9966, 0.832, 0.5819], ["N", 0.999, 0.3371, 0.5807], ["Ga", 0.166, 0.6666, 0.5389], ["Ga", 0.3306, 0.0002, 0.5374], ["Ga", 0.1644, 0.1667, 0.5394], ["Ga", 0.3331, 0.4993, 0.5396], ["Ga", 0.5002, 0.831, 0.5375], ["Ga", 0.4992, 0.3339, 0.5384], ["Ga", 0.6663, 0.6658, 0.5394], ["Ga", 0.8333, 0.9994, 0.5387], ["Ga", 0.6691, 0.1689, 0.5366], ["Ga", 0.8344, 0.5016, 0.5394], ["Ga", 0.9986, 0.8329, 0.5399], ["Ga", 0.0011, 0.3349, 0.5392], ["N", 0.0, 0.5, 0.5249], ["N", 0.1667, 0.8333, 0.5249], ["N", 0.0, 0.0, 0.5249], ["N", 0.1667, 0.3333, 0.5249], ["N", 0.3333, 0.6667, 0.5249], ["N", 0.3333, 0.1667, 0.5249], ["N", 0.5, 0.5, 0.5249], ["N", 0.6667, 0.8333, 0.5249], ["N", 0.5, 0.0, 0.5249], ["N", 0.6667, 0.3333, 0.5249], ["N", 0.8333, 0.6667, 0.5249], ["N", 0.8333, 0.1667, 0.5249], ["Ga", 0.0, 0.5, 0.4835], ["Ga", 0.1667, 0.8333, 0.4835], ["Ga", 0.0, 0.0, 0.4835], ["Ga", 0.1667, 0.3333, 0.4835], ["Ga", 0.3333, 0.6667, 0.4835], ["Ga", 0.3333, 0.1667, 0.4835], ["Ga", 0.5, 0.5, 0.4835], ["Ga", 0.6667, 0.8333, 0.4835], ["Ga", 0.5, 0.0, 0.4835], ["Ga", 0.6667, 0.3333, 0.4835], ["Ga", 0.8333, 0.6667, 0.4835], ["Ga", 0.8333, 0.1667, 0.4835], ["N", 0.1667, 0.6667, 0.4699], ["N", 0.3333, 1.0, 0.4699], ["N", 0.1667, 0.1667, 0.4699], ["N", 0.3333, 0.5, 0.4699], ["N", 0.5, 0.8333, 0.4699], ["N", 0.5, 0.3333, 0.4699], ["N", 0.6667, 0.6667, 0.4699], ["N", 0.8333, 1.0, 0.4699], ["N", 0.6667, 0.1667, 0.4699], ["N", 0.8333, 0.5, 0.4699], ["N", 0.0, 0.8333, 0.4699], ["N", 1.0, 0.3333, 0.4699], ["Ga", 0.1667, 0.6667, 0.4285], ["Ga", 0.3333, 1.0, 0.4285], ["Ga", 0.1667, 0.1667, 0.4285], ["Ga", 0.3333, 0.5, 0.4285], ["Ga", 0.5, 0.8333, 0.4285], ["Ga", 0.5, 0.3333, 0.4285], ["Ga", 0.6667, 0.6667, 0.4285], ["Ga", 0.8333, 1.0, 0.4285], ["Ga", 0.6667, 0.1667, 0.4285], ["Ga", 0.8333, 0.5, 0.4285], ["Ga", 0.0, 0.8333, 0.4285], ["Ga", 1.0, 0.3333, 0.4285], ["N", 0.0, 0.5, 0.415], ["N", 0.1667, 0.8333, 0.415], ["N", 0.0, 0.0, 0.415], ["N", 0.1667, 0.3333, 0.415], ["N", 0.3333, 0.6667, 0.415], ["N", 0.3333, 0.1667, 0.415], ["N", 0.5, 0.5, 0.415], ["N", 0.6667, 0.8333, 0.415], ["N", 0.5, 0.0, 0.415], ["N", 0.6667, 0.3333, 0.415], ["N", 0.8333, 0.6667, 0.415], ["N", 0.8333, 0.1667, 0.415], ["Ga", 0.0, 0.5, 0.3736], ["Ga", 0.1667, 0.8333, 0.3736], ["Ga", 0.0, 0.0, 0.3736], ["Ga", 0.1667, 0.3333, 0.3736], ["Ga", 0.3333, 0.6667, 0.3736], ["Ga", 0.3333, 0.1667, 0.3736], ["Ga", 0.5, 0.5, 0.3736], ["Ga", 0.6667, 0.8333, 0.3736], ["Ga", 0.5, 0.0, 0.3736], ["Ga", 0.6667, 0.3333, 0.3736], ["Ga", 0.8333, 0.6667, 0.3736], ["Ga", 0.8333, 0.1667, 0.3736], ["N", 0.1667, 0.6667, 0.3601], ["N", 0.3333, 1.0, 0.3601], ["N", 0.1667, 0.1667, 0.3601], ["N", 0.3333, 0.5, 0.3601], ["N", 0.5, 0.8333, 0.3601], ["N", 0.5, 0.3333, 0.3601], ["N", 0.6667, 0.6667, 0.3601], ["N", 0.8333, 1.0, 0.3601], ["N", 0.6667, 0.1667, 0.3601], ["N", 0.8333, 0.5, 0.3601], ["N", 0.0, 0.8333, 0.3601], ["N", 1.0, 0.3333, 0.3601], ["H", 0.3333, 1.0, 0.3385], ["H", 0.1667, 0.1667, 0.3385], ["H", 0.3333, 0.5, 0.3385], ["H", 0.5, 0.8333, 0.3385], ["H", 0.6667, 0.6667, 0.3385], ["H", 0.6667, 0.1667, 0.3385], ["H", 0.8333, 0.5, 0.3385], ["H", 0.0, 0.8333, 0.3385], ["H", 1.0, 0.3333, 0.3385], ["Ga", 0.0102, 0.4973, 0.0006], ["Ga", 0.1685, 0.8288, 0.997], ["Ga", 0.0048, 0.9958, 0.0019], ["Ga", 0.161, 0.3225, 0.9984], ["Ga", 0.3391, 0.6661, 0.997], ["Ga", 0.3358, 0.1666, 0.9998], ["Ga", 0.4964, 0.4998, 0.0002], ["Ga", 0.6757, 0.8395, 0.9978], ["Ga", 0.502, 0.0008, 0.9958], ["Ga", 0.6717, 0.3344, 0.9993], ["Ga", 0.8341, 0.6667, 0.0087], ["Ga", 0.8339, 0.1708, 0.0009], ["N", 0.1743, 0.6683, 0.0126], ["N", 0.334, 0.9969, 0.0118], ["N", 0.1702, 0.1643, 0.0143], ["N", 0.3286, 0.4958, 0.0126], ["N", 0.5052, 0.8349, 0.0113], ["N", 0.5046, 0.3359, 0.0129], ["N", 0.6663, 0.6674, 0.0136], ["N", 0.8386, 0.0028, 0.0135], ["N", 0.6637, 0.1659, 0.0133], ["N", 0.84, 0.5004, 0.0132], ["N", 0.0051, 0.829, 0.0148], ["N", 0.0021, 0.3313, 0.0148], ["Ga", 0.1688, 0.6679, 0.054], ["Ga", 0.3339, 0.9993, 0.0535], ["Ga", 0.1679, 0.1677, 0.0549], ["Ga", 0.3312, 0.4994, 0.054], ["Ga", 0.5002, 0.834, 0.0533], ["Ga", 0.5003, 0.3334, 0.0544], ["Ga", 0.664, 0.6672, 0.0555], ["Ga", 0.8336, 0.0005, 0.0546], ["Ga", 0.6651, 0.1653, 0.0544], ["Ga", 0.8342, 0.4975, 0.0556], ["Ga", 0.0035, 0.835, 0.056], ["Ga", 0.0007, 0.3326, 0.0552], ["N", 0.0, 0.5, 0.0685], ["N", 0.1667, 0.8333, 0.0685], ["N", 0.0, 0.0, 0.0685], ["N", 0.1667, 0.3333, 0.0685], ["N", 0.3333, 0.6667, 0.0685], ["N", 0.3333, 0.1667, 0.0685], ["N", 0.5, 0.5, 0.0685], ["N", 0.6667, 0.8333, 0.0685], ["N", 0.5, 0.0, 0.0685], ["N", 0.6667, 0.3333, 0.0685], ["N", 0.8333, 0.6667, 0.0685], ["N", 0.8333, 0.1667, 0.0685], ["Ga", 0.0, 0.5, 0.1098], ["Ga", 0.1667, 0.8333, 0.1098], ["Ga", 0.0, 0.0, 0.1098], ["Ga", 0.1667, 0.3333, 0.1098], ["Ga", 0.3333, 0.6667, 0.1098], ["Ga", 0.3333, 0.1667, 0.1098], ["Ga", 0.5, 0.5, 0.1098], ["Ga", 0.6667, 0.8333, 0.1098], ["Ga", 0.5, 0.0, 0.1098], ["Ga", 0.6667, 0.3333, 0.1098], ["Ga", 0.8333, 0.6667, 0.1098], ["Ga", 0.8333, 0.1667, 0.1098], ["N", 0.1667, 0.6667, 0.1234], ["N", 0.3333, 1.0, 0.1234], ["N", 0.1667, 0.1667, 0.1234], ["N", 0.3333, 0.5, 0.1234], ["N", 0.5, 0.8333, 0.1234], ["N", 0.5, 0.3333, 0.1234], ["N", 0.6667, 0.6667, 0.1234], ["N", 0.8333, 1.0, 0.1234], ["N", 0.6667, 0.1667, 0.1234], ["N", 0.8333, 0.5, 0.1234], ["N", 0.0, 0.8333, 0.1234], ["N", 1.0, 0.3333, 0.1234], ["Ga", 0.1667, 0.6667, 0.1648], ["Ga", 0.3333, 1.0, 0.1648], ["Ga", 0.1667, 0.1667, 0.1648], ["Ga", 0.3333, 0.5, 0.1648], ["Ga", 0.5, 0.8333, 0.1648], ["Ga", 0.5, 0.3333, 0.1648], ["Ga", 0.6667, 0.6667, 0.1648], ["Ga", 0.8333, 1.0, 0.1648], ["Ga", 0.6667, 0.1667, 0.1648], ["Ga", 0.8333, 0.5, 0.1648], ["Ga", 0.0, 0.8333, 0.1648], ["Ga", 1.0, 0.3333, 0.1648], ["N", 0.0, 0.5, 0.1783], ["N", 0.1667, 0.8333, 0.1783], ["N", 0.0, 0.0, 0.1783], ["N", 0.1667, 0.3333, 0.1783], ["N", 0.3333, 0.6667, 0.1783], ["N", 0.3333, 0.1667, 0.1783], ["N", 0.5, 0.5, 0.1783], ["N", 0.6667, 0.8333, 0.1783], ["N", 0.5, 0.0, 0.1783], ["N", 0.6667, 0.3333, 0.1783], ["N", 0.8333, 0.6667, 0.1783], ["N", 0.8333, 0.1667, 0.1783], ["Ga", 0.0, 0.5, 0.2197], ["Ga", 0.1667, 0.8333, 0.2197], ["Ga", 0.0, 0.0, 0.2197], ["Ga", 0.1667, 0.3333, 0.2197], ["Ga", 0.3333, 0.6667, 0.2197], ["Ga", 0.3333, 0.1667, 0.2197], ["Ga", 0.5, 0.5, 0.2197], ["Ga", 0.6667, 0.8333, 0.2197], ["Ga", 0.5, 0.0, 0.2197], ["Ga", 0.6667, 0.3333, 0.2197], ["Ga", 0.8333, 0.6667, 0.2197], ["Ga", 0.8333, 0.1667, 0.2197], ["N", 0.1667, 0.6667, 0.2332], ["N", 0.3333, 1.0, 0.2332], ["N", 0.1667, 0.1667, 0.2332], ["N", 0.3333, 0.5, 0.2332], ["N", 0.5, 0.8333, 0.2332], ["N", 0.5, 0.3333, 0.2332], ["N", 0.6667, 0.6667, 0.2332], ["N", 0.8333, 1.0, 0.2332], ["N", 0.6667, 0.1667, 0.2332], ["N", 0.8333, 0.5, 0.2332], ["N", 0.0, 0.8333, 0.2332], ["N", 1.0, 0.3333, 0.2332], ["H", 0.3333, 1.0, 0.2548], ["H", 0.1667, 0.1667, 0.2548], ["H", 0.3333, 0.5, 0.2548], ["H", 0.5, 0.8333, 0.2548], ["H", 0.6667, 0.6667, 0.2548], ["H", 0.6667, 0.1667, 0.2548], ["H", 0.8333, 0.5, 0.2548], ["H", 0.0, 0.8333, 0.2548], ["H", 1.0, 0.3333, 0.2548], ["Y", 0.2995, 0.1054, 0.7157], ["O", 0.5225, 0.9683, 0.8729], ["O", 0.0966, 0.9747, 0.6893], ["Y", 0.9359, 0.8779, 0.7255], ["O", 0.9185, 0.9475, 0.8557], ["O", 0.4218, 0.0824, 0.6819], ["O", 0.1271, 0.4457, 0.7058], ["O", 0.3435, 0.1789, 0.961], ["O", 0.33, 0.3732, 0.7639], ["O", 0.0576, 0.3436, 0.769], ["Y", 0.6852, 0.1768, 0.9305], ["Y", 0.3786, 0.8812, 0.6602], ["O", 0.5762, 0.9427, 0.685], ["O", 0.0111, 0.5151, 0.6355], ["Y", 0.7446, 0.0059, 0.8678], ["O", 0.9081, 0.2173, 0.8572], ["La", 0.1259, 0.6382, 0.7295], ["Y", 0.8249, 0.3361, 0.6534], ["O", 0.6408, 0.2903, 0.629], ["O", 0.3141, 0.2793, 0.6903], ["O", 0.3428, 0.7015, 0.6318], ["O", 0.6495, 0.8326, 0.6327], ["Y", 0.7211, 0.4757, 0.725], ["O", 0.0624, 0.0776, 0.9089], ["Y", 0.1534, 0.1544, 0.6566], ["Y", 0.4959, 0.3008, 0.6583], ["O", 0.2711, 0.8624, 0.8394], ["O", 0.1684, 0.2895, 0.8197], ["O", 0.9988, 0.8074, 0.8122], ["Y", 0.072, 0.8656, 0.8577], ["O", 0.97, 0.9966, 0.6348], ["O", 0.751, 0.0359, 0.9118], ["Y", 0.9507, 0.2677, 0.7276], ["O", 0.8326, 0.3865, 0.9037], ["O", 0.7693, 0.8342, 0.6924], ["Y", 0.9334, 0.5616, 0.8091], ["O", 0.5125, 0.2411, 0.733], ["O", 0.7924, 0.3308, 0.8055], ["Y", 0.3789, 0.3085, 0.8204], ["O", 0.9115, 0.0637, 0.7966], ["La", 0.9358, 0.5845, 0.9349], ["O", 0.9979, 0.1002, 0.7321], ["Y", 0.6171, 0.2404, 0.7741], ["O", 0.5331, 0.2264, 0.9049], ["Y", 0.5598, 0.5686, 0.7712], ["Y", 0.0919, 0.18, 0.8673], ["Y", 0.8166, 0.8611, 0.8108], ["O", 0.2337, 0.9342, 0.8974], ["O", 0.1483, 0.3766, 0.8919], ["Y", 0.1795, 0.0164, 0.9358], ["O", 0.4941, 0.5112, 0.9613], ["O", 0.2286, 0.1005, 0.8495], ["La", 0.3463, 0.829, 0.9241], ["O", 0.9017, 0.5849, 0.8561], ["O", 0.7357, 0.7882, 0.7643], ["Y", 0.2113, 0.5341, 0.6603], ["O", 0.1974, 0.8609, 0.6327], ["O", 0.6351, 0.8434, 0.8351], ["O", 0.8315, 0.1961, 0.6873], ["O", 0.5717, 0.5557, 0.724], ["O", 0.5894, 0.0267, 0.7468], ["Y", 0.5734, 0.6838, 0.9318], ["La", 0.2342, 0.9027, 0.793], ["Y", 0.1837, 0.468, 0.9344], ["O", 0.081, 0.4942, 0.8267], ["Y", 0.9419, 0.2635, 0.8113], ["O", 0.3697, 0.6392, 0.7496], ["O", 0.1507, 0.962, 0.7502], ["O", 0.317, 0.1668, 0.6313], ["O", 0.8083, 0.1588, 0.6301], ["O", 0.1276, 0.2873, 0.9604], ["La", 0.4167, 0.7474, 0.852], ["O", 0.3514, 0.662, 0.9575], ["La", 0.5801, 0.8246, 0.7284], ["O", 0.8246, 0.179, 0.9629], ["La", 0.1258, 0.1565, 0.7737], ["O", 0.027, 0.4929, 0.9621], ["O", 0.1589, 0.3396, 0.6355], ["Y", 0.7835, 0.0036, 0.6618], ["O", 0.6913, 0.359, 0.9603], ["Y", 0.6939, 0.4379, 0.8777], ["O", 0.4392, 0.5445, 0.8115], ["O", 0.399, 0.152, 0.7945], ["La", 0.0095, 0.765, 0.6625], ["Y", 0.2421, 0.509, 0.7899], ["O", 0.2081, 0.7289, 0.6847], ["O", 0.7103, 0.8462, 0.9597], ["Y", 0.3439, 0.4596, 0.7184], ["Y", 0.0136, 0.4496, 0.873], ["O", 0.4393, 0.699, 0.8996], ["O", 0.1316, 0.6619, 0.7786], ["O", 0.503, 0.4805, 0.6343], ["O", 0.502, 0.0078, 0.9566], ["Y", 0.6199, 0.1471, 0.7078], ["O", 0.0081, 0.9647, 0.9644], ["O", 0.1198, 0.6097, 0.9087], ["O", 0.4158, 0.6125, 0.6837], ["O", 0.796, 0.3291, 0.7381], ["Y", 0.5171, 0.3516, 0.9392], ["Y", 0.4105, 0.0855, 0.8673], ["O", 0.8093, 0.6634, 0.6358], ["O", 0.6596, 0.5507, 0.9124], ["O", 0.5255, 0.3122, 0.8501], ["O", 0.6887, 0.4752, 0.7744], ["Y", 0.6112, 0.6653, 0.6609], ["Y", 0.9125, 0.066, 0.9418], ["O", 0.6904, 0.3693, 0.684], ["O", 0.9329, 0.6692, 0.7152], ["O", 0.1551, 0.8155, 0.9575]]}, "definitions": "The barrier for holes is the channel's valence edge less the insulator's, and that for electrons is the insulator's conduction edge less the channel's. By our own rule, the glass's valence edge passes over one filled level for every 20 anions, which in oxides usually puts it 0.2 to 0.7 eV under the highest, and with nitrogen can put it further. Its conduction edge passes over up to as many empty levels that are spread over fewer than ten atoms.", "run_times": ["r²SCAN and HSE06 on the channel's crystal (4 atoms): 11 s on 16 vCPUs (Intel Xeon).", "melt, quench and vibrations of the glass with PET-MAD, 6 runs (100 atoms): 1,432 to 2,539 s each on 4 vCPUs (AMD EPYC).", "r²SCAN relaxation of the glass in the DFT code, 6 runs (100 atoms): 116 to 353 s each on 16 vCPUs (AMD EPYC, Intel Xeon).", "levels of the glass in the DFT code, once with HSE06 and twice with dielectric-dependent PBE0, 6 runs (100 atoms): 245 to 661 s each on 16 vCPUs (AMD EPYC, Intel Xeon).", "melt and quench of the insulator on the channel with PET-MAD, 10 runs (277 atoms): 1,016 to 1,407 s each on 16 vCPUs (AMD EPYC, Intel Xeon).", "r²SCAN relaxation of the stack in the DFT code, 10 runs (367 atoms): 399 to 888 s each on 16 vCPUs (AMD EPYC, Intel Xeon)."]}